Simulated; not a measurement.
{"material": "Sc₃CoC₄ on ZnO(10-10)", "family": "contacts to zinc oxide and gallium oxide", "design": {"semiconductor": "ZnO", "face": "(10-10)", "contact": "Sc3CoC4"}, "name": "Sc₃CoC₄ on ZnO(10-10)", "semiconductor": "ZnO", "semiconductor_face": "(10-10)", "contact": "Sc3CoC4", "contact_structure": "relaxed from COD 4109719", "contact_space_group": "Immm", "spin": "none, so any magnetic order is left out", "terminating_element": null, "segregated_element": null, "method": "Periodic cells of alternating semiconductor and contact, each with two interfaces and its own orientation of the contact, which takes the strain. The learned potential PET-MAD chose each cell's endings and arrangement. Our DFT code then relaxed all but the semiconductor's middle in r²SCAN (PAW, 480 eV). A barrier joins r²SCAN's Fermi level to the bulk's HSE06 band edges through the electrostatic potential in that middle, with spin–orbit coupling in the valence edge. It and the interface energy are means of the cell's two interfaces. The interface energy is against the bulk semiconductor and the strained contact, whose strain energy is the learned potential's, at the chemical potentials given, which are in the middle of any range that is left free, and against the pure element for any added atoms. That with no reservoir has each cell at the potentials that favour it least, of those that the two crystals allow. A relaxation has settled once its forces are under 0.12 eV/Å and the next step promises under 0.03 eV, or once they are under 0.35 eV/Å and two steps have gained under 0.03 eV.", "check_against_measurements": {"summary": "This method failed its comparison with measurements on such contacts. Against published electron barriers of 28 contacts on ZnO and β-Ga₂O₃, it was 0.57 eV off (root mean square), and 0.28 eV too low on average. The difference between two contacts was 0.75 eV off, which is worse than the 0.25 eV of predicting none, as it makes barriers vary with the metal far more than measured ones do. Compounds and interface energies are unchecked. That comparison came before the search was made to favour stoichiometric faces, and a rerun of most of its cases was still worse than predicting none. The calculated gaps of ZnO and β-Ga₂O₃ are only 2.50 and 4.19 eV, against a measured 3.35 (as quoted in Allen's thesis, University of Canterbury, 2008) and 4.88 (as quoted by Mock et al., Physical Review B 96, 245205, 2017), so hole barriers are probably too low. So these values are this method's, and aren't known to be a real contact's.", "properties": {}}, "notes": ["every interface is clean and at 0 K; the search lets the outer 3 to 4 Å of each crystal mix, which for a reactive metal can take up most or all of the contact, as that may be only 11 Å thick", "the search is short and can miss the lowest arrangement, and the barriers have no image lowering or band bending", "the k-mesh is shifted to leave out the zone's centre, so states at a band's very edge aren't sampled; a negative barrier means that the Fermi level lies in the band, and its size is rough", "VASP supplied the band edges' small steps from the k-mesh to the true extrema, and the spin–orbit shift", "in choosing the cells, any more or less O than a stoichiometric face has was priced at whichever end of the semiconductor's range of chemical potentials favours it least"], "caution": "Some of these results are doubtful; see the notes after them.", "electron_barrier_eV": -0.12, "hole_barrier_eV": 2.62, "hse06_band_gap_eV": 2.5, "interface_energy_J_per_m2": -2.92, "interface_energy_with_no_reservoir_J_per_m2": -0.61, "values_are": "means over the cells", "cells_without_a_result": 0, "barrier_standard_error_eV": 0.27, "barrier_standard_error_is": "from the 0.27 eV by which such a contact's cells usually scatter", "chemical_potentials_against_the_elements_eV": {"Zn": -1.64, "O": -1.64, "Sc": -0.54, "Co": -1.63, "C": -0.41}, "cells": [{"contact_face": "(001)", "contact_strains_percent": [-2.9, -5.9], "area_angstrom2": 67.7, "formula": "C40Co10O67Sc42Zn63", "electron_barrier_eV": -0.12, "hole_barrier_eV": 2.62, "interface_energy_J_per_m2": -2.92, "rough_electron_barriers_at_the_semiconductors_upper_and_lower_faces_from_the_field_in_its_middle_eV": [-0.06, -0.18], "k_mesh": [6, 2, 1], "largest_force_eV_per_angstrom": 0.035, "relaxation_settled": true, "thickest_mixed_layer_angstrom": 4.0, "contact_atoms": 92, "contact_atoms_over_3.6_angstrom_from_the_semiconductors": 52, "structure_from_the_learned_potential": {"lattice_angstrom": [[0.0, 5.226, 0.0], [-12.955, 0.0, 0.0], [-5.967, -2.583, 39.621]], "species": ["C", "C", "C", "C", "C", "C", "C", "C", "C", "C", "Sc", "Sc", "Sc", "Sc", "Sc", "Zn", "Sc", "O", "Sc", "O", "O", "Sc", "O", "O", "Sc", "Zn", "Sc", "Sc", "O", "O", "O", "Zn", "Zn", "Zn", "Zn", "Zn", "Zn", "O", "O", "Zn", "O", "O", "Zn", "O", "O", "O", "O", "Zn", "Zn", "Zn", "Zn", "Zn", "O", "Zn", "O", "Zn", "O", "Zn", "O", "Zn", "O", "Zn", "O", "Zn", "O", "Zn", "O", "Zn", "O", "Zn", "O", "Zn", "O", "Zn", "O", "Zn", "O", "Zn", "O", "Zn", "O", "Zn", "O", "Zn", "O", "Zn", "O", "Zn", "O", "Zn", "O", "Zn", "O", "Zn", "O", "Zn", "O", "Zn", "O", "Zn", "O", "Zn", "O", "Zn", "O", "Zn", "O", "Zn", "O", "Zn", "O", "Zn", "O", "Zn", "O", "Zn", "Zn", "Zn", "Zn", "O", "O", "O", "O", "Zn", "O", "Zn", "O", "O", "O", "Zn", "Zn", "Sc", "O", "Zn", "Zn", "O", "Zn", "Zn", "Zn", "Zn", "O", "O", "Zn", "Zn", "O", "Sc", "Sc", "Sc", "Sc", "Sc", "Zn", "O", "O", "O", "O", "O", "O", "Sc", "Sc", "Sc", "Sc", "Sc", "C", "C", "C", "C", "C", "C", "C", "C", "C", "C", "Co", "Co", "Co", "Co", "Co", "Sc", "Sc", "Sc", "Sc", "Sc", "C", "C", "C", "C", "C", "C", "C", "C", "C", "C", "Sc", "Sc", "Sc", "Sc", "Sc", "Sc", "Sc", "Sc", "Sc", "Sc", "C", "C", "C", "C", "C", "C", "C", "C", "C", "C", "Co", "Co", "Co", "Co", "Co", "Sc", "Sc", "Sc", "Sc", "Sc"], "cartesian_positions_angstrom": [[-8.793, 1.478, -14.726], [-2.845, 4.552, -14.661], [-3.725, 0.418, -14.636], [-7.921, 0.439, -14.705], [-5.398, 2.514, -14.711], [-11.454, 4.552, -14.479], [-0.123, 1.46, -14.469], [-10.574, 3.439, -14.474], [-6.184, 3.625, -14.526], [-1.118, 2.497, -14.474], [-0.701, 4.628, -13.775], [-10.746, 1.295, -13.634], [-3.4, 2.461, -13.677], [-8.389, 3.584, -13.643], [-5.913, 0.587, -13.543], [-3.157, 5.0, -12.539], [-0.583, 2.077, -12.274], [-7.551, 2.251, -12.274], [-11.101, 3.96, -12.16], [-4.621, 1.725, -12.1], [-9.431, 5.021, -12.289], [-5.927, 3.192, -11.701], [-0.181, 4.036, -11.857], [-6.46, 5.091, -11.489], [-8.227, 0.783, -10.965], [-11.295, 1.392, -10.5], [-4.744, 0.581, -10.39], [-1.401, 4.849, -10.321], [-9.679, 0.826, -9.49], [-12.89, 0.523, -9.333], [-3.146, 5.194, -9.338], [-3.936, 3.18, -9.252], [-0.711, 2.387, -9.266], [-8.973, 2.876, -9.247], [-6.461, 2.36, -9.03], [-6.466, 0.102, -7.705], [-9.685, 0.104, -7.605], [-0.048, 3.142, -7.537], [-9.712, 3.336, -7.508], [-12.881, 5.116, -7.422], [-3.276, 3.181, -7.391], [-6.486, 3.345, -7.332], [-3.235, 5.184, -7.292], [-8.087, 0.677, -6.599], [-11.294, 0.625, -6.585], [-1.56, 0.578, -6.544], [-4.872, 0.623, -6.517], [-11.321, 2.608, -6.604], [-8.129, 2.654, -6.474], [-4.901, 2.59, -6.441], [-1.638, 2.557, -6.494], [-4.872, 0.005, -4.638], [-4.854, 3.262, -4.625], [-1.614, -0.006, -4.626], [-1.618, 3.242, -4.678], [-11.322, 0.004, -4.677], [-11.343, 3.24, -4.732], [-8.094, 0.04, -4.708], [-8.104, 3.282, -4.644], [-6.478, 2.62, -3.74], [-6.478, 0.64, -3.74], [-3.239, 2.62, -3.74], [-3.239, 0.64, -3.74], [0.0, 2.62, -3.74], [0.0, 0.64, -3.74], [-9.716, 2.62, -3.74], [-9.716, 0.64, -3.74], [-3.239, 0.008, -1.87], [-3.239, 3.253, -1.87], [0.0, 0.008, -1.87], [0.0, 3.253, -1.87], [-9.716, 0.008, -1.87], [-9.716, 3.253, -1.87], [-6.478, 0.008, -1.87], [-6.478, 3.253, -1.87], [-4.858, 2.62, -0.935], [-4.858, 0.64, -0.935], [-1.619, 2.62, -0.935], [-1.619, 0.64, -0.935], [-11.336, 2.62, -0.935], [-11.336, 0.64, -0.935], [-8.097, 2.62, -0.935], [-8.097, 0.64, -0.935], [-1.619, 0.008, 0.935], [-1.619, 3.253, 0.935], [-11.336, 0.008, 0.935], [-11.336, 3.253, 0.935], [-8.097, 0.008, 0.935], [-8.097, 3.253, 0.935], [-4.858, 0.008, 0.935], [-4.858, 3.253, 0.935], [-3.239, 2.62, 1.87], [-3.239, 0.64, 1.87], [0.0, 2.62, 1.87], [0.0, 0.64, 1.87], [-9.716, 2.62, 1.87], [-9.716, 0.64, 1.87], [-6.478, 2.62, 1.87], [-6.478, 0.64, 1.87], [0.0, 0.008, 3.74], [0.0, 3.253, 3.74], [-9.716, 0.008, 3.74], [-9.716, 3.253, 3.74], [-6.478, 0.008, 3.74], [-6.478, 3.253, 3.74], [-3.239, 0.008, 3.74], [-3.239, 3.253, 3.74], [-1.611, 2.608, 4.658], [-1.622, 0.622, 4.708], [-11.335, 2.624, 4.67], [-11.334, 0.641, 4.677], [-8.11, 2.634, 4.658], [-8.091, 0.655, 4.663], [-4.856, 2.613, 4.623], [-4.858, 0.638, 4.678], [-8.166, 5.232, 6.478], [-4.791, 5.21, 6.5], [-11.345, 5.235, 6.525], [-1.574, 5.207, 6.565], [-11.338, 3.251, 6.542], [-4.868, 3.235, 6.52], [-1.599, 3.212, 6.555], [-8.152, 3.262, 6.562], [-6.504, 2.615, 7.37], [-6.484, 0.62, 7.416], [-3.245, 2.612, 7.403], [-9.708, 0.709, 7.436], [-3.221, 0.574, 7.497], [-12.927, 0.574, 7.558], [-12.948, 2.659, 7.569], [-9.76, 2.732, 7.632], [-6.53, 5.192, 9.277], [-6.494, 3.2, 9.268], [-10.065, 0.562, 9.326], [-12.706, 4.898, 9.4], [-3.324, 2.616, 9.384], [-2.968, 0.658, 9.456], [-12.546, 2.224, 9.907], [-10.47, 3.422, 10.13], [-2.056, 3.797, 10.245], [-4.964, 0.589, 10.334], [-7.953, 0.748, 10.445], [-8.122, 2.793, 10.539], [-4.928, 2.699, 10.579], [-1.108, 2.484, 11.317], [-11.0, 0.696, 11.978], [-4.762, 5.177, 12.176], [-8.116, 0.073, 12.295], [-1.523, 0.804, 12.307], [-12.566, 3.284, 12.552], [-6.481, 2.852, 12.657], [-9.453, 1.364, 13.009], [-3.349, 0.953, 13.099], [-6.401, 0.608, 13.138], [-12.54, 1.383, 13.15], [-11.065, 4.404, 13.256], [-1.109, 4.314, 13.284], [-9.248, 2.487, 14.828], [-11.813, 0.354, 14.912], [-3.994, 1.507, 15.015], [-6.562, 4.671, 15.039], [-1.481, 3.653, 15.134], [-8.766, 4.645, 15.809], [-4.452, 4.663, 15.921], [-3.602, 3.562, 15.933], [-1.857, 1.489, 15.941], [-11.338, 2.521, 15.891], [-12.264, 3.544, 15.92], [-7.042, 2.53, 15.907], [-9.635, 0.482, 15.925], [-6.139, 1.501, 15.986], [-0.973, 0.439, 16.016], [-0.122, 4.623, 17.426], [-10.475, 1.499, 17.371], [-5.29, 0.477, 17.435], [-2.751, 2.525, 17.438], [-7.926, 3.567, 17.348], [-0.119, 2.008, 17.442], [-10.492, 4.1, 17.384], [-5.324, 3.092, 17.444], [-2.738, 5.148, 17.466], [-7.9, 0.957, 17.408], [-12.231, 3.606, 18.92], [-9.644, 0.464, 18.902], [-4.477, 4.651, 18.955], [-1.884, 1.51, 18.942], [-7.065, 2.559, 18.921], [-0.974, 0.429, 18.95], [-11.315, 2.53, 18.907], [-6.162, 1.477, 18.941], [-3.578, 3.558, 18.958], [-8.747, 4.6, 18.893], [-1.431, 3.581, 19.75], [-11.78, 0.456, 19.727], [-6.616, 4.623, 19.754], [-4.029, 1.49, 19.78], [-9.191, 2.533, 19.728], [-11.782, 3.072, 21.185], [-9.19, 5.15, 21.199], [-4.032, 4.091, 21.241], [-1.435, 0.97, 21.218], [-6.608, 2.012, 21.245], [-0.97, 3.05, 22.023], [-11.322, 5.145, 21.981], [-6.149, 4.079, 22.08], [-3.597, 0.924, 22.061], [-8.732, 1.997, 22.036], [-12.229, 1.014, 21.991], [-9.623, 3.095, 22.018], [-4.488, 2.022, 22.088], [-1.9, 4.113, 22.035], [-7.049, 5.166, 22.068], [-0.082, 2.07, 23.529], [-10.515, 4.114, 23.508], [-5.271, 3.072, 23.624], [-2.757, 5.106, 23.559], [-7.925, 0.944, 23.564], [-0.129, 4.703, 23.464], [-10.514, 1.514, 23.486], [-5.324, 0.429, 23.626], [-2.717, 2.456, 23.535], [-7.893, 3.596, 23.566]]}, "structure_relaxed_in_r2scan": {"lattice_angstrom": [[0.0, 5.226, 0.0], [-12.955, 0.0, 0.0], [-6.062, -2.435, 39.628]], "species": ["C", "C", "C", "C", "C", "C", "C", "C", "C", "C", "Sc", "Sc", "Sc", "Sc", "Sc", "Zn", "Sc", "O", "Sc", "O", "O", "Sc", "O", "O", "Sc", "Zn", "Sc", "Sc", "O", "O", "O", "Zn", "Zn", "Zn", "Zn", "Zn", "Zn", "O", "O", "Zn", "O", "O", "Zn", "O", "O", "O", "O", "Zn", "Zn", "Zn", "Zn", "Zn", "O", "Zn", "O", "Zn", "O", "Zn", "O", "Zn", "O", "Zn", "O", "Zn", "O", "Zn", "O", "Zn", "O", "Zn", "O", "Zn", "O", "Zn", "O", "Zn", "O", "Zn", "O", "Zn", "O", "Zn", "O", "Zn", "O", "Zn", "O", "Zn", "O", "Zn", "O", "Zn", "O", "Zn", "O", "Zn", "O", "Zn", "O", "Zn", "O", "Zn", "O", "Zn", "O", "Zn", "O", "Zn", "O", "Zn", "O", "Zn", "O", "Zn", "O", "Zn", "Zn", "Zn", "Zn", "O", "O", "O", "O", "Zn", "O", "Zn", "O", "O", "O", "Zn", "Zn", "Sc", "O", "Zn", "Zn", "O", "Zn", "Zn", "Zn", "Zn", "O", "O", "Zn", "Zn", "O", "Sc", "Sc", "Sc", "Sc", "Sc", "Zn", "O", "O", "O", "O", "O", "O", "Sc", "Sc", "Sc", "Sc", "Sc", "C", "C", "C", "C", "C", "C", "C", "C", "C", "C", "Co", "Co", "Co", "Co", "Co", "Sc", "Sc", "Sc", "Sc", "Sc", "C", "C", "C", "C", "C", "C", "C", "C", "C", "C", "Sc", "Sc", "Sc", "Sc", "Sc", "Sc", "Sc", "Sc", "Sc", "Sc", "C", "C", "C", "C", "C", "C", "C", "C", "C", "C", "Co", "Co", "Co", "Co", "Co", "Sc", "Sc", "Sc", "Sc", "Sc"], "cartesian_positions_angstrom": [[-8.704, 1.383, -14.688], [-2.763, 4.426, -14.683], [-3.653, 0.301, -14.653], [-7.832, 0.32, -14.695], [-5.31, 2.344, -14.77], [-11.386, 4.446, -14.509], [-0.084, 1.345, -14.506], [-10.511, 3.341, -14.489], [-6.115, 3.429, -14.504], [-1.052, 2.402, -14.522], [-0.639, 4.514, -13.794], [-10.662, 1.165, -13.663], [-3.424, 2.38, -13.638], [-8.344, 3.507, -13.638], [-5.775, 0.399, -13.584], [-3.063, 4.936, -12.612], [-0.586, 1.944, -12.332], [-7.848, 2.43, -11.926], [-11.021, 3.895, -12.086], [-4.747, 1.703, -12.169], [-9.389, 5.001, -12.35], [-6.019, 3.138, -11.612], [-0.121, 3.863, -11.883], [-6.478, 5.076, -11.486], [-8.246, 0.698, -10.958], [-11.227, 1.369, -10.453], [-4.647, 0.544, -10.477], [-1.354, 4.76, -10.401], [-9.709, 0.202, -9.553], [-12.924, 0.582, -9.388], [-3.074, 5.099, -9.382], [-3.567, 3.027, -9.328], [-0.819, 2.372, -9.192], [-10.211, 3.414, -9.376], [-6.151, 2.312, -8.972], [-6.442, 0.11, -7.69], [-9.65, 0.148, -7.525], [-0.05, 3.176, -7.516], [-9.752, 3.339, -7.49], [-12.897, 5.153, -7.474], [-3.26, 3.216, -7.345], [-6.477, 3.372, -7.374], [-3.238, 5.209, -7.372], [-8.056, 0.702, -6.58], [-11.311, 0.639, -6.581], [-1.565, 0.607, -6.561], [-4.849, 0.65, -6.522], [-11.349, 2.62, -6.571], [-8.127, 2.688, -6.56], [-4.889, 2.624, -6.446], [-1.637, 2.588, -6.472], [-4.871, 0.013, -4.663], [-4.858, 3.27, -4.614], [-1.618, 0.009, -4.657], [-1.616, 3.258, -4.648], [-11.325, 0.009, -4.682], [-11.344, 3.25, -4.701], [-8.087, 0.028, -4.71], [-8.106, 3.27, -4.674], [-6.478, 2.62, -3.74], [-6.478, 0.64, -3.74], [-3.239, 2.62, -3.74], [-3.239, 0.64, -3.74], [0.0, 2.62, -3.74], [0.0, 0.64, -3.74], [-9.716, 2.62, -3.74], [-9.716, 0.64, -3.74], [-3.239, 0.008, -1.87], [-3.239, 3.253, -1.87], [0.0, 0.008, -1.87], [0.0, 3.253, -1.87], [-9.716, 0.008, -1.87], [-9.716, 3.253, -1.87], [-6.478, 0.008, -1.87], [-6.478, 3.253, -1.87], [-4.858, 2.62, -0.935], [-4.858, 0.64, -0.935], [-1.619, 2.62, -0.935], [-1.619, 0.64, -0.935], [-11.336, 2.62, -0.935], [-11.336, 0.64, -0.935], [-8.097, 2.62, -0.935], [-8.097, 0.64, -0.935], [-1.619, 0.008, 0.935], [-1.619, 3.253, 0.935], [-11.336, 0.008, 0.935], [-11.336, 3.253, 0.935], [-8.097, 0.008, 0.935], [-8.097, 3.253, 0.935], [-4.858, 0.008, 0.935], [-4.858, 3.253, 0.935], [-3.239, 2.62, 1.87], [-3.239, 0.64, 1.87], [0.0, 2.62, 1.87], [0.0, 0.64, 1.87], [-9.716, 2.62, 1.87], [-9.716, 0.64, 1.87], [-6.478, 2.62, 1.87], [-6.478, 0.64, 1.87], [0.0, 0.008, 3.74], [0.0, 3.253, 3.74], [-9.716, 0.008, 3.74], [-9.716, 3.253, 3.74], [-6.478, 0.008, 3.74], [-6.478, 3.253, 3.74], [-3.239, 0.008, 3.74], [-3.239, 3.253, 3.74], [-1.608, 2.607, 4.68], [-1.621, 0.621, 4.708], [-11.334, 2.622, 4.694], [-11.333, 0.638, 4.678], [-8.115, 2.631, 4.668], [-8.091, 0.654, 4.644], [-4.854, 2.613, 4.633], [-4.857, 0.638, 4.668], [-8.156, 5.224, 6.468], [-4.766, 5.212, 6.504], [-11.323, 5.242, 6.556], [-1.558, 5.216, 6.601], [-11.305, 3.256, 6.547], [-4.843, 3.24, 6.507], [-1.585, 3.221, 6.556], [-8.134, 3.258, 6.548], [-6.481, 2.606, 7.353], [-6.469, 0.618, 7.388], [-3.219, 2.622, 7.433], [-9.674, 0.706, 7.448], [-3.216, 0.581, 7.517], [-12.91, 0.587, 7.57], [-12.912, 2.659, 7.574], [-9.727, 2.724, 7.661], [-6.557, 5.184, 9.254], [-6.52, 3.195, 9.232], [-9.941, 0.43, 9.363], [-12.731, 4.91, 9.458], [-3.402, 2.638, 9.386], [-3.079, 0.694, 9.512], [-12.745, 2.213, 9.95], [-10.548, 3.292, 10.071], [-2.285, 3.874, 10.404], [-5.078, 0.664, 10.359], [-8.022, 0.681, 10.392], [-8.149, 2.762, 10.496], [-5.007, 2.737, 10.577], [-1.241, 2.536, 11.296], [-11.065, 0.772, 11.966], [-4.801, 5.191, 12.18], [-8.178, 0.018, 12.282], [-1.559, 0.849, 12.328], [-12.63, 3.356, 12.499], [-6.61, 2.806, 12.709], [-9.461, 1.382, 12.985], [-3.411, 0.983, 13.112], [-6.482, 0.679, 13.104], [-12.604, 1.47, 13.157], [-11.104, 4.443, 13.19], [-1.18, 4.325, 13.275], [-9.301, 2.483, 14.787], [-11.858, 0.402, 14.89], [-4.0, 1.545, 14.996], [-6.588, 4.72, 14.997], [-1.5, 3.684, 15.115], [-8.788, 4.682, 15.831], [-4.486, 4.687, 15.93], [-3.609, 3.604, 15.964], [-1.891, 1.526, 15.965], [-11.373, 2.538, 15.898], [-12.278, 3.582, 15.926], [-7.041, 2.556, 15.912], [-9.687, 0.499, 15.911], [-6.168, 1.512, 16.002], [-1.012, 0.464, 16.023], [-0.151, 4.653, 17.445], [-10.516, 1.516, 17.39], [-5.348, 0.48, 17.456], [-2.76, 2.579, 17.466], [-7.933, 3.616, 17.344], [-0.152, 2.041, 17.431], [-10.515, 4.119, 17.367], [-5.332, 3.11, 17.433], [-2.775, 5.197, 17.462], [-7.944, 1.002, 17.389], [-12.255, 3.63, 18.919], [-9.669, 0.486, 18.897], [-4.504, 4.68, 18.967], [-1.91, 1.542, 18.952], [-7.089, 2.588, 18.919], [-1.0, 0.463, 18.95], [-11.355, 2.548, 18.91], [-6.198, 1.504, 18.938], [-3.599, 3.598, 18.965], [-8.771, 4.63, 18.89], [-1.453, 3.618, 19.747], [-11.804, 0.477, 19.717], [-6.641, 4.651, 19.745], [-4.059, 1.525, 19.773], [-9.218, 2.564, 19.713], [-11.813, 3.092, 21.185], [-9.21, 5.175, 21.199], [-4.053, 4.128, 21.249], [-1.457, 1.004, 21.218], [-6.637, 2.045, 21.251], [-0.995, 3.087, 22.021], [-11.349, 5.17, 21.97], [-6.174, 4.106, 22.083], [-3.606, 0.975, 22.061], [-8.764, 2.018, 22.026], [-12.26, 1.025, 21.983], [-9.662, 3.101, 22.001], [-4.514, 2.053, 22.083], [-1.922, 4.15, 22.038], [-7.073, 5.19, 22.061], [-0.132, 2.088, 23.518], [-10.544, 4.126, 23.465], [-5.328, 3.082, 23.605], [-2.749, 5.162, 23.552], [-7.941, 0.989, 23.544], [-0.154, 4.719, 23.488], [-10.542, 1.533, 23.494], [-5.334, 0.45, 23.619], [-2.738, 2.521, 23.542], [-7.944, 3.642, 23.574]]}}], "notes_on_the_results": {"notes": ["in cell 1 one or more of the contact's atoms have at least four O neighbours, as in their oxide, which the mixed layer's thickness can miss; the barrier is that of this reacted interface", "at electron barriers under 0.37 eV the Fermi level is inside r²SCAN's own conduction band, whose electrons may hold the barrier up", "in its cell the two crystals have mixed, so the interface isn't abrupt: the barrier there is that of the mixed layer found, and not of the contact's own crystal and face, and the interface energy includes the heat of that reaction, as far as this thin cell and short search let it go", "the search could add or remove atoms at the chemical potentials given, as if from a reservoir, and the interface energy includes what that gained; had the two crystals been their only source, with pure elements left over, the same cells would give −0.61 J/m², or less if those elements reacted in turn"]}, "run_times": ["structure search with the learned potential PET-MAD, 4 runs (216 to 228 atoms): 980 to 1,615 s each on 16 vCPUs (AMD EPYC).", "r²SCAN relaxation in our DFT code (222 atoms): 1,179 s on 16 vCPUs (Intel Xeon).", "r²SCAN single point in our DFT code (222 atoms): 1,995 s on 16 vCPUs (Intel Xeon)."]}